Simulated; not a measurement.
{"formula": "La5Sn3O", "space_group": "I4/mcm", "property": "Mössbauer parameters", "of": {"nucleus": "119Sn"}, "method": {"name": "r²SCAN", "program": "dft", "known_error": "In our tests its isomer shifts missed 27 measured ones by 0.12 mm/s on average, and its splittings were typically a quarter off, and too large for tin(II)."}, "notes": ["The parameters are for atoms at rest. Velocities are for the γ ray of 23.87 keV. The splitting has the sign of eQVzz, for the excited level's tabulated quadrupole moment Q of −132 mb (Stone, IAEA, INDC(NDS)-0833, 2021). A site's number counts its element's sites in the structure's order.", "The hyperfine field rests on the calculated magnetic order, leaves out its orbital and dipolar parts, and isn't given as a value. At Sb in Pd₂MnSb it was 15% too large (Phys. Rev. C 13, OSTI 7362589).", "The isomer shift is against CaSnO₃ or SnO₂, from the density at the nucleus by a straight line that is fitted to the measured shifts of 27 sites. How well it ranks similar crystals hasn't been tested.", "Spin–orbit coupling is left out, which can move the gradients at and beside Sn. In our tests it moved some heavy elements' by next to nothing, and Bi's in Bi₂Se₃ by over half.", "The gradients are those of the magnetic state, whose order, uneven filling of the orbitals or slight distortion can give a site a gradient or an asymmetry that the structure's symmetry forbids."], "caution": "The crystal's structure or ground state is in some doubt; see the notes after the results.", "values": {"sites": {"Sn1": {"isomer_shift_mm_per_s": 1.8, "quadrupole_splitting_mm_per_s": 0.13, "Vzz_1e21_V_per_m2": -1.53, "asymmetry": 0, "Vzz_axis": "along c (towards a neighbouring La)", "contact_hyperfine_field_T": null}, "Sn2": {"isomer_shift_mm_per_s": 1.92, "quadrupole_splitting_mm_per_s": -0.87, "Vzz_1e21_V_per_m2": 10.4, "asymmetry": 0.28, "Vzz_axis": "at right angles to c (towards a neighbouring Sn)", "contact_hyperfine_field_T": null}}, "mean_isomer_shift_mm_per_s": 1.88}, "structure": {"cell": {"a": 8.719, "c": 14.607}, "sites": [["La", "4c", 0, 0, 0], ["La", "16l", 0.1521, 0.6521, 0.1498], ["Sn", "4a", 0, 0, 0.25], ["Sn", "8h", 0.3571, 0.8571, 0], ["O", "4b", 0, 0.5, 0.25]], "relaxed_in": "r²SCAN", "starting_structure": "a guess, made by putting other elements into another crystal's structure, and relaxing or resizing it with learned potentials"}, "ground_state": {"method": "r²SCAN", "program": "dft", "energy_above_hull_meV_per_atom": 0, "magnetic_order": "ferromagnetic"}, "notes_on_the_results": {"notes": ["At Sn1 the calculation gives a contact hyperfine field of −3.6 T, counted as positive along the crystal's net spin moment.", "At Sn2 the calculation gives a contact hyperfine field of −2.5 T, counted as positive along the crystal's net spin moment.", "By Löwdin's projections, Sn1's valence shell holds 1.45 s and 3.32 p electrons, of which the p orbital along the axis of Vzz holds 1.12 electrons, and the two across it 1.10 each on average; Sn2's valence shell holds 1.39 s and 3.13 p electrons, of which the p orbital along the axis of Vzz holds 0.93 electrons, and the two across it 1.10 each on average. These counts move charge from anions to cations, so they compare only between sites with like neighbours, and to about 0.03 electron. In our tests an imbalance of under 0.2 electron followed the gradient poorly. In a few test crystals an s electron was worth about +3.6 mm/s of shift, and a p electron −0.4.", "The remaining notes are on the crystal's structure and ground state.", "DFT often gives a metal weak moments that the real one lacks, so this one's may not be real."]}, "run_times": {"this_property": ["r²SCAN single point with electric field gradients, 2 runs (18 atoms, spin-polarised): 57 s (200 k-points) and 99 s (432 k-points) on 16 vCPUs (AMD EPYC).", "r²SCAN single point (18 atoms, 200 k-points, spin-polarised): 96 s on 16 vCPUs (AMD EPYC).", "Together these used 67 vCPU-minutes."]}}